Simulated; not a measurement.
{"formula": "ZrO2", "space_group": "Pca2_1", "property": "point defect", "of": {"defect": "Mg on Zr's site"}, "method": {"name": "r²SCAN supercell at one k-point, searched from several starting structures in PBEsol, corrected for its size, and set against HSE06's band edges, with the energies of the states that are stable or nearly so from a larger supercell of 192 atoms", "program": "VASP 6.6.1, with our DFT code for the band edges and the permittivity, and pydefect 0.10.1 for the correction", "known_error": "This sort of defect wasn't checked systematically, but donors' levels deeper than 0.1 eV were 0.4 eV from measured ones on average, and anion vacancies' 0.6 eV; formation energies were 0.5 eV off for Schottky and Frenkel pairs, nearly all in halides, and a like calculation of neutral oxygen vacancies was 0.8 eV off; those tests had no larger supercell."}, "notes": ["Charges from +2 to −2 were calculated, in a supercell of 96 atoms whose images lie 10.6 Å apart. There, at one mean-value k-point, away from Γ, VASP relaxed 52 defect structures with PBEsol, and then, with r²SCAN, the best at each charge that the defect held. A relaxation stops, often at its first step in the second functional, once it is predicted to gain under 4 meV more in the first or 8 meV in the second, and that gain is counted. One that runs out of steps may have up to 50 meV left. The size correction (after Kumagai and Oba) uses a static permittivity of 22 to 28 by axis.", "This Mg has no valence electron left to give once the defect's charge is −2, so at 0 the further holes are on the host's atoms. Only the nearest neighbours are listed, so longer bonds may be left out. HSE06 often makes so wide a gap too narrow, by a few tenths of an eV or, in the widest, by over 2 eV, so levels may lie further from one edge or both than is given, and one just inside the true gap may be missed. The edges' error also passes into the formation energies of charged states, and of those with a shallow or localised carrier.", "The remaining notes are on the crystal's structure and ground state.", "The gap in r²SCAN is typically 20 to 30% too narrow, by our tests."], "caution": "Some of these results are doubtful; see the notes after them.", "values": {"host_band_gap_eV": 5.5, "stable_charges": [0, -2], "further_charges_may_be_stable": true, "transition_levels": [{"charges": "0/-2", "above_valence_band_eV": 1.29, "below_conduction_band_eV": 4.21}], "formation_energy_with_fermi_level_at_valence_band_top_eV": {"0": 3.02, "-1": 4.46, "-2": 5.59}, "formation_energy_with_fermi_level_in_mid_gap_eV": 0.09, "growth_for_these_energies": {"favours_the_defect": "most", "chemical_potentials_from_elements_at_0_K_eV": {"Mg": -4.85, "Zr": -8.98}, "in_equilibrium_with": ["O₂ gas at 1000 K and 1 bar", "solid MgO from the Materials Project"]}, "capture_of_a_carrier": {"charge_before": 0, "captures": "electron", "zero_phonon_line_eV": 4.05, "relaxation_energy_eV": 3.6, "mean_phonon_energy_meV": 54, "huang_rhys_factor": 66.2, "classical_barrier_to_nonradiative_capture_eV": 0.01, "emission_peak_if_radiative_eV": null, "emission_width_at_300_K_eV": null}}, "structure": {"cell": {"a": 5.287, "b": 5.073, "c": 5.098}, "sites": [["Zr", "4a", 0.0306, 0.2336, 0], ["O", "4a", 0.1342, 0.4323, 0.3582], ["O", "4a", 0.2294, 0.9637, 0.7512]], "relaxed_in": "r²SCAN", "starting_structure": "a calculated one from the Materials Project"}, "ground_state": {"method": "r²SCAN", "program": "our DFT code", "energy_above_hull_meV_per_atom": 17, "magnetic_order": "none"}, "notes_on_the_results": {"notes": ["Aligned by the mean electrostatic potential, HSE06's valence-band top lies 0.73 eV below r²SCAN's, and its conduction-band bottom 0.38 eV above r²SCAN's, whose gap is 4.39 eV with the supercell's settings. Unless it is said below, a deep level stays put while those edges move, so its depth changes by that edge's shift.", "With r²SCAN, VASP also relaxed the states that are stable or nearly so in a larger supercell, of 192 atoms whose images lie 14.4 Å apart, and corrected them likewise. That changed their energies by +0.03 eV at +2, −0.12 eV at +1, −0.02 eV at 0, +0.02 eV at −1 and +0.02 eV at −2. The results include those changes, while the structures, the relaxation that follows a capture and any other state's energy are the first cell's. Counting from the valence-band top, the first cell alone gave (0/−2) at 1.27 eV.", "The level (0/−2) takes more than one electron at once (negative U), and there the charge −1 lies 0.15 eV higher. It isn't clear whether one of its orbitals shifts with a band edge from r²SCAN to HSE06, which leaves its donor level (between 5.16 and 5.50 eV below the conduction-band bottom) unsettled.", "At a charge of −2, it has 7 O at 2.06 to 2.47 Å, where Zr had 7 O at 2.04 to 2.27 Å. At a charge of 0, it has 7 O at 1.97 to 2.39 Å, where Zr had 7 O at 2.04 to 2.27 Å, and lies 0.3 Å off the site, and one O atom has moved 0.9 Å off its site, and two O have formed a bond of 1.52 Å.", "At a charge of 0 the defect can capture an electron from the conduction-band bottom, which frees 4.05 eV. The atoms then move, by 4.8 amu^½ Å in mass-weighted distance, and give 3.60 eV to phonons, so the emission peaks at 0.45 eV. Of that relaxation, 0.27 eV is the correction for the cell's size, mostly for the ions' polarisation beyond it. The motion and its forces are only those within the cell. By the forces that set off that motion, the phonons' mean energy is 54 meV, and so the Huang–Rhys factor is 66. That makes the band 1.04 eV wide at half its height in the cold, and 1.18 eV at 300 K. The two states' parabolas cross 0.01 eV up, which is the classical barrier to capture without light. Any error in HSE06's gap passes into these energies. This capture is at the level (0/−1), 1.44 eV above the valence-band top and 4.05 eV below the conduction-band bottom. That isn't among the levels above, since the state at a charge of −1 misses being stable by 0.15 eV where it comes nearest. In that state, with one unpaired electron and 64% of the atoms' spin on one O, it has 7 O at 2.06 to 2.51 Å, where Zr had 7 O at 2.04 to 2.27 Å. Stiff modes rule the phonons' mean energy, so the Huang–Rhys factor is a lower bound. By these energies so much of what the capture frees goes to phonons that it would hardly give light, so its peak and width are only for information. The electron is taken from its band's edge, though by this method it first traps itself in this crystal, by perhaps 0.28 eV, which would lower the zero-phonon line by as much. In our tests in GaN, this method's emission peaks were 0.15 to 0.9 eV too low.", "These further numbers aren't settled. A state at a charge of +1 isn't counted, since a carrier is too loosely held for this method to be trusted on its energy. If it is counted, then by r²SCAN's own states, at +2, +1, 0, −1 and −2, (+1/0) lies 0.06 eV above the valence-band top. A carrier in a wide orbital is counted from its band edge there, and moves with it from r²SCAN to HSE06. The energy of so spread a hole depends on the cell. At its one k-point, the perfect crystal's highest filled level lies 0.09 eV below the valence-band top.", "These numbers aren't settled, and are only for information. With the Fermi level at the valence-band top, the formation energy came out at 3.07 eV at a charge of +2.", "O₂ is taken as no richer than at 1000 K and 1 bar, and all else is at 0 K. With the Fermi level less than 2.70 eV below the conduction-band bottom its energy is below zero, so it would form until it had pushed the Fermi level back.", "The functionals r²SCAN, HSE06 and DD-RSH-CAM agree that this defect can turn negative (an acceptor level), but not on whether it can also turn positive (a donor level): in r²SCAN it is stable at a charge of 0 and −2; in HSE06 at +1, 0 and −2; in DD-RSH-CAM at +2, +1, 0 and −2. A level counts here however deep it is, and needn't dope the crystal. In r²SCAN a state at a disputed charge isn't counted, so that difference may not be real. Further charges may be stable in r²SCAN. Of the levels that can be compared, (+1/0) differs most: HSE06 and DD-RSH-CAM put it 12% and 27% of the way up their gaps, and differ by 15% of the gap. These results aren't independent: each hybrid starts from r²SCAN's structures and spins and tries no other charge, and r²SCAN takes HSE06's band edges.", "Across a series of dopants on Zr's site in this crystal, r²SCAN, HSE06 and DD-RSH-CAM agree on the trend of the levels that all three give as values. Among 12 dopants, 24 pairs of those levels have the same charges and lie at least 5% of the gap apart in some functional, and all three put 24 of these pairs in the same order. That leaves out any level that one of them doesn't settle, on which they may agree less. On whether a dopant can turn positive, negative, both or neither anywhere in the gap, they agree for 9 of the 10 whose stable charges all three give.", "The remaining notes are on the crystal's structure and ground state.", "The crystal lies 17 meV per atom above another structure of this formula, a measured one (COD 2300296) in space group P2_1/c."]}, "run_times": {"this_property": ["Our DFT code, r²SCAN single point (12 atoms, 72 k-points): 4 s on 4 vCPUs (AMD EPYC).", "Our DFT code, HSE06 single point with band energies (12 atoms, 36 k-points, bands at 8 k-points): 55 s on 16 vCPUs (Intel Xeon).", "Our DFT code, r²SCAN single point with band energies (12 atoms, 128 k-points, bands at 4 k-points): 6 s on 4 vCPUs (AMD EPYC).", "Our DFT code, r²SCAN DFPT Γ-point phonons, permittivity and Born charges with their ground state (12 atoms, 72 k-points, further k-points of its own for the field's response): 13 s on 16 vCPUs (AMD EPYC).", "pydefect, finite-size charge corrections, 42 runs: 2 to 4 s each on 4 vCPUs (AMD EPYC), summing to 2.1 min.", "Its runs, timed or not, include those on the perfect crystal, and any on an element, but not those behind its hull of competing phases."]}}